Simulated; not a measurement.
{"formula": "KV3O8", "space_group": "P2_1/m", "property": "relaxed structure and formation energy", "method": {"name": "r²SCAN", "program": "dft", "known_error": "On oxides and halides in our tests, it missed measured formation enthalpies by 0.07 eV per atom and volumes by 1% on average. Its competing phases and elements may have used any of our builds. Put on one zero, their energies agreed within 0.13 meV per atom in nine of ten, but about one magnetic run in fifty ended in another state."}, "notes": ["The hull is built from a list of measured and predicted phases of these elements, in the same method. Most of those were relaxed by a learned potential and then loosely by DFT, which in a few left the potential's cell as it was.", "In our tests the cohesive energies of 22 transition metals missed by 0.4 eV per atom on average, and a compound carries its elements' errors in proportion.", "A label such as V1 counts that element's sites, in the structure's order.", "The formation energy is relative to bcc K, bcc V and O₂ molecules.", "In our tests on thirteen oxides of pentavalent V, the gap in r²SCAN was from 13% narrower than the measured one to 30% wider, and more often wider."], "values": {"formation_energy_eV_per_atom": -2.523, "energy_above_hull_meV_per_atom": 0, "cohesive_energy_eV_per_atom": 5.66, "band_gap_eV": 2.31, "gap_is_direct": false, "least_direct_gap_eV": 2.47, "density_g_per_cm3": 3.32, "volume_Å3_per_atom": 13.33, "magnetic_order": "none", "dimensions_of_bonding": 3, "is_polar": false, "nearest_neighbours_Å": {"V–O": 1.59, "K–O": 2.73}, "neighbours": {"K": "10 O at 2.73 to 3.40 Å [2 more O at 3.56 Å]", "V1": "6 O (1 at 1.59, 4 at 1.85 to 1.92 and 1 at 2.36 Å) [VO₆ octahedron, uneven bonds, angles 71 to 103°]", "V2": "5 O at 1.59 to 1.98 Å [distorted VO₅ square pyramid]", "O1": "3 V (2 at 1.85 and 1 at 2.36 Å, the nearest two 125° apart) and 1 K at 2.73 Å", "O2": "1 V at 1.59 Å and 1 K at 2.77 Å", "O3": "2 V at 1.75 and 1.92 Å (115° apart) and 2 K at 3.04 and 3.40 Å", "O4": "3 V (1 at 1.85, 1 at 1.94 and 1 at 1.98 Å)", "O5": "1 V at 1.59 Å and 2 K at 2.79 and 3.31 Å"}, "shortest_distances_of_other_pairs_Å": {"V–V": 3.09, "K–V": 3.73}, "lowest_mixture_of_other_formulas": [{"formula": "K3V5O14", "space_group": "P31m", "share_of_atoms": 0.611, "formation_energy_eV_per_atom": -2.544, "structure_is_from": "the Materials Project"}, {"formula": "V2O5", "space_group": "P4/n", "share_of_atoms": 0.389, "formation_energy_eV_per_atom": -2.478, "structure_is_from": "our own calculations"}], "energy_above_that_mixture_meV_per_atom": -5}, "measured": ["Measured: band gap 1.91 eV (powder, diffuse reflectance).", "Measured: smallest direct gap 2.23 eV (powder, diffuse reflectance)."], "structure": {"cell": {"a": 5.001, "b": 8.396, "c": 7.702, "beta": 98.37}, "sites": [["K", "2e", 0.0387, 0.25, 0.4395], ["V", "2e", 0.0735, 0.25, 0.9268], ["V", "4f", 0.4463, 0.5543, 0.1879], ["O", "2e", 0.4068, 0.25, 0.739], ["O", "2e", 0.8901, 0.25, 0.0789], ["O", "4f", 0.1226, 0.6003, 0.2319], ["O", "4f", 0.3179, 0.0877, 0.9942], ["O", "4f", 0.4205, 0.5652, 0.6638]], "relaxed_in": "r²SCAN", "before_relaxation": {"source": "a calculated one from the Materials Project", "space_group": "P2_1/m", "cell": {"a": 4.998, "b": 8.393, "c": 7.672, "beta": 98.14}, "sites": [["K", "2e", 0.0402, 0.25, 0.4373], ["V", "2e", 0.0717, 0.25, 0.9237], ["V", "4f", 0.4466, 0.5536, 0.1886], ["O", "2e", 0.4057, 0.25, 0.7379], ["O", "2e", 0.8819, 0.25, 0.0768], ["O", "4f", 0.1214, 0.5998, 0.2356], ["O", "4f", 0.3166, 0.0874, 0.9942], ["O", "4f", 0.4185, 0.5674, 0.6614]]}}, "notes_on_the_results": {"notes": ["DFT reaches this structure both by itself and after a learned potential has taken the relaxation's first steps. No distortion of lower symmetry was looked for, except any that an order of spins or orbitals brings, so the crystal may be unstable against one.", "Through its 6 O, V1 shares edges with 2 V, and corners with 4 V (V–O–V 115 to 143°). Through its 5 O, V2 shares edges with 2 V, and corners with 3 V (V–O–V 115 to 143°). That count leaves out K.", "The V₂O₅ in the mixture lies 12 meV per atom below a measured form, which is in space group Pmmn (COD 2020756).", "Another structure of this formula, one built by analogy with a form of KNb₃O₈, in space group Cmcm, lies 14 meV per atom above the crystal.", "The relaxed crystal is itself among the listed phases, one from the Materials Project, and the Materials Project or the COD lists a sample in its space group.", "No moments survive from a start with parallel spins.", "The band gap is indirect, from Γ to the zone-boundary point k = (0.5, 0, −0.5). The least direct gap lies at a point near k = (0.37, 0, −0.15). Here k is in the reciprocal axes of the conventional cell."]}, "run_times": {"relaxation_and_ground_state": ["The learned potential PET-OMat, first guess at the structure, which DFT may not use (24 atoms): 17 s on 4 vCPUs (AMD EPYC).", "r²SCAN single point, 3 runs (24 atoms): from 10 s (36 k-points, spin-polarised) to 15 s (144 k-points) on 16 vCPUs (AMD EPYC), summing to 35 s.", "r²SCAN relaxation, 2 runs (24 atoms): 10 s (20 k-points, 5 steps) and 15 s (36 k-points, 8 steps) on 16 vCPUs (AMD EPYC).", "r²SCAN single point with band energies, 2 runs (24 atoms, 36 k-points): 7 s (bands at 28 k-points) and 11 s (bands at 112 k-points) on 16 vCPUs (AMD EPYC).", "Together these used 22 vCPU-minutes."]}}